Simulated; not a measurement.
{"formula": "YAgW2O8", "space_group": "P-1", "property": "band gap under pressure", "method": {"name": "r²SCAN, from cells of slightly less and more volume with the shape and atoms relaxed, at 0 K", "program": "dft", "known_error": "In our tests of r²SCAN on nine mostly stiff crystals without moments, the gap's dE/d ln V was on average 1.0 eV from the measured one and its dE/dP 7 meV per GPa, though a soft crystal's error per GPa can be many times that."}, "notes": ["The slopes leave out spin–orbit coupling, which can change them.", "The remaining notes are on the crystal's structure and ground state.", "r²SCAN puts Cu's and Ag's filled d levels too high, so such a compound's gap is typically 0.8 to 1.5 eV too narrow, and can close."], "caution": "Some of these results are doubtful; see the notes after them.", "structure": {"cell": {"a": 5.199, "b": 5.708, "c": 6.3, "alpha": 63.64, "beta": 68.54, "gamma": 87.55}, "sites": [["Ag", "1a", 0, 0, 0], ["Y", "1e", 0.5, 0.5, 0], ["W", "2i", 0.2609, 0.8208, 0.481], ["O", "2i", 0.1303, 0.1916, 0.3137], ["O", "2i", 0.2482, 0.7138, 0.2614], ["O", "2i", 0.2894, 0.5221, 0.7315], ["O", "2i", 0.3881, -0.0309, 0.7196]], "relaxed_in": "r²SCAN", "starting_structure": "a calculated one from the Materials Project"}, "values": {"gap_slope_with_pressure_meV_per_GPa": null, "gap_slope_with_log_volume_eV": null, "least_direct_gap_slope_with_log_volume_eV": null, "hydrostatic_bulk_modulus_GPa": 77.5}, "ground_state": {"method": "r²SCAN", "program": "dft", "energy_above_hull_meV_per_atom": 51, "band_gap_eV": 1.95, "band_gap_with_spin_orbit_eV": 1.92, "magnetic_order": "none"}, "notes_on_the_results": {"notes": ["With 2% less and more volume (steps of 0.02 in ln V), and the shape and atoms relaxed, the pressure changes by +1.70 and −1.40 GPa, which is a bulk modulus of 77.5 GPa. Each 1% of volume changes a by 0.20%, b by 0.69% and c by 0.21%, and the angles too.", "The r²SCAN gap changes by −61 meV when squeezed and by +71 meV when stretched. Those make no single slope. The squeezed side alone gives a dE/d ln V of 3.04 eV and the stretched side 3.57, and neither counts as a result.", "The least direct gap changes by −66 meV when squeezed and by +75 meV when stretched. Those make no single slope. The squeezed side alone gives a dE/d ln V of 3.31 eV and the stretched side 3.77, and neither counts as a result.", "The remaining notes are on the crystal's structure and ground state.", "The crystal lies 51 meV per atom above another structure of this formula, one from the Materials Project in space group C2/m."]}, "run_times": {"this_property": ["r²SCAN relaxation in a fixed cell, 9 runs (12 atoms, 294 k-points): from 31 s (4 steps) to 56 s (5 steps) on 16 vCPUs (Intel Xeon), summing to 6.3 min.", "r²SCAN single point with band energies, 3 runs (12 atoms, 64 k-points, bands at 126 k-points): 8 to 19 s each on 16 vCPUs (Intel Xeon), summing to 39 s.", "Together these used 1.9 vCPU-hours."]}}